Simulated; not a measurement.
{"material": "amorphous SiO₂/largely crystalline HfO₂ with an oxide layer of 50% Ba and 50% La", "family": "dipole layers between amorphous silica and largely crystalline hafnia", "design": {"dopant": "Ba", "codopant": "La", "share": 50}, "added_cations_1e14_per_cm2": {"Ba": 3.63, "La": 3.63}, "method": "Learned potentials made this structure. NEP89 quenched the two films, and PET-MAD relaxed them, and then, with every mass set to 25 u, melted the middle of the stack at 5000 K, held it at 3200 K for 4.5 ps, cooled it to 1400 K in 9 ps and then to 100 K, and relaxed it. r²SCAN at 500 eV (PAW, Γ point, dipole correction) then relaxed it for up to 12 steps, towards 0.12 eV/Å. Atoms tagged 0 stayed where the potentials put them, and those tagged 2 moved as one body. The undoped stacks' and crystalline oxides' values were calculated beforehand in the DFT code, with the same PAW files. A threshold shift is the vacuum step of a blank, which is the same stack with a layer of HfO₂, less this stack's.", "check_against_measurements": "This method missed its check: for six elements, differences between mean shifts were 0.32 V off, where 0.25 was allowed and predicting no change gives 0.44. That supports a large change's direction, and not its size. The other quantities are unchecked. No measured shift was compared for Ba.", "limits": "There is no silicon channel, gate metal or fixed charge, and the layer was put at the interface by hand. The potentials have no explicit long-range electrostatics. PET-MAD's energies favour large dipoles more than r²SCAN's do, so it probably exaggerates differences between layers. The slab's free faces can set its gap. The melt's height is fixed by an assumed volume for each oxide, which the added thickness mostly repeats.", "note": "This is one small glass. Its step scatters from glass to glass by 0.6 to 1.2 V, depending on the layer, so only the mean of many is a prediction. A state's shares are as the DFT code divides it among the atoms, and another division would give other shares.", "zero_of_the_shifts": "The blank only adds HfO₂ to HfO₂, which should shift nothing, yet its vacuum step lies 0.26 ± 0.05 V from that of the stack with no layer, for an unknown cause. So the zero of these shifts is unsure by about that much, and those from the blank were mostly more negative than the measured ones.", "threshold_shift_of_all_cells_V": {"mean": -1.017, "standard_error": 0.071, "cells": 128, "mean_from_the_stack_with_no_layer": -0.752}, "r2SCAN": {"vacuum_step_hafnia_less_silica_eV": -0.175, "slab_gap_eV": 4.342, "highest_filled_state_shares": {"O": 0.95, "Si": 0.0, "Hf": 0.04, "Ba": 0.0, "La": 0.0}, "lowest_empty_state_shares": {"O": 0.67, "Si": 0.19, "Hf": 0.02, "Ba": 0.05, "La": 0.07}, "threshold_shift_V": -1.35, "largest_force_left_eV_per_angstrom": 0.1, "dopants": {"Ba": {"effective_coordination_number": 5.61, "oxygen_bond_angstrom": 2.744, "share_of_its_oxygens_on_Si": 0.53, "share_of_its_oxygens_on_Hf": 0.58}, "La": {"effective_coordination_number": 5.2, "oxygen_bond_angstrom": 2.393, "share_of_its_oxygens_on_Si": 0.57, "share_of_its_oxygens_on_Hf": 0.48}}, "Si_O_Si_bridges": 41, "oxygens_on_one_Si": 14, "O_O_bonds": 0}, "structure_from_the_learned_potentials": {"cell_angstrom": [10.5, 10.5, 30.0], "elements": "O Si Si O O O Si O O O O Si O Si Si O Si Si O O O Si Si O O O O O O O O O Si O O O Si Si O O O Si O O O O Si O Si O Si O O O O Si O O Si Si O O Si Si O O Si O Si O O O Hf O O Hf O O Hf O O O Hf Hf Hf O O Hf O O Hf O O Hf O O O Hf O O O O O O Hf Hf O O O O O O O O O O O Hf Hf O O O O O O Hf Hf O O Hf O O Hf Hf Hf O O O O Hf O Hf Hf Hf O Ba O La Ba O O La O La La O Ba O O Ba O O", "tags": "110111100111101011111011101101111001010000000011000001100111110010010000122122112221122122111222111111122111211212221221112122122211222221111221111111111111111111", "positions_angstrom": [[1.704, 3.708, 11.906], [1.76, 8.187, 9.694], [0.545, 3.571, 9.066], [9.158, 0.779, 13.444], [10.412, 4.457, 10.255], [7.334, 4.808, 13.169], [4.886, 1.596, 11.72], [4.433, 6.752, 5.479], [5.133, 9.379, 5.974], [9.6, 9.276, 10.743], [4.824, 5.505, 9.682], [0.144, 4.278, 11.86], [9.703, 3.117, 12.466], [8.955, 9.348, 7.115], [5.524, 9.862, 16.506], [5.259, 4.156, 5.534], [2.506, 4.842, 15.81], [9.579, 7.668, 10.999], [0.994, 4.46, 16.326], [5.812, 1.23, 10.459], [5.185, 3.908, 18.518], [8.358, 6.497, 8.369], [3.882, 9.303, 11.498], [5.752, 2.669, 12.547], [0.255, 5.589, 12.719], [4.256, 7.725, 7.916], [8.85, 6.737, 9.875], [2.537, 6.009, 14.636], [6.817, 6.023, 8.292], [4.399, 0.149, 12.363], [3.433, 3.592, 15.354], [8.866, 7.482, 12.391], [5.882, 10.361, 9.625], [9.848, 2.943, 8.091], [9.446, 10.3, 8.329], [3.781, 8.093, 12.506], [4.066, 5.213, 5.913], [1.92, 2.247, 11.2], [5.896, 3.523, 7.945], [5.955, 1.586, 6.019], [10.474, 4.151, 5.802], [6.244, 3.152, 6.399], [1.408, 8.662, 8.152], [2.59, 8.597, 5.911], [10.284, 9.016, 6.19], [8.441, 7.936, 7.689], [6.222, 4.268, 12.128], [9.132, 1.247, 10.713], [6.064, 0.06, 6.633], [7.864, 3.404, 6.212], [1.165, 8.214, 6.619], [2.559, 4.74, 5.465], [1.379, 4.453, 7.968], [7.399, 9.893, 9.726], [1.42, 2.365, 9.662], [1.242, 4.994, 6.416], [0.971, 6.608, 6.448], [2.656, 6.79, 9.644], [9.823, 1.488, 12.206], [8.925, 10.399, 9.845], [5.072, 9.179, 10.374], [6.705, 4.214, 10.486], [9.262, 3.897, 6.877], [3.867, 6.323, 8.706], [2.537, 9.369, 10.514], [5.434, 0.229, 8.133], [4.122, 8.143, 6.318], [0.695, 7.485, 10.722], [6.134, 4.733, 9.006], [9.126, 5.378, 7.519], [7.634, 10.082, 6.476], [3.843, 5.244, 7.512], [3.589, 0.282, 19.257], [5.519, 7.535, 22.718], [5.518, 10.258, 22.525], [0.243, 0.401, 18.877], [9.018, 7.534, 22.717], [7.27, 5.048, 24.48], [0.314, 5.419, 18.132], [8.9, 1.558, 18.806], [9.021, 10.258, 22.525], [0.268, 2.607, 24.53], [9.018, 3.755, 24.106], [9.055, 3.036, 20.276], [7.373, 0.229, 19.356], [3.767, 5.049, 24.48], [9.016, 2.284, 22.717], [3.715, 5.355, 19.01], [3.768, 7.857, 24.532], [7.268, 2.607, 24.535], [8.894, 7.847, 20.511], [1.76, 9.567, 19.263], [8.22, 8.081, 14.898], [9.02, 9.004, 24.108], [0.269, 7.856, 24.531], [0.269, 10.299, 24.482], [7.302, 6.639, 20.971], [1.888, 3.028, 20.397], [6.967, 3.442, 16.628], [9.16, 6.687, 18.962], [7.275, 1.537, 20.915], [7.241, 3.939, 20.069], [9.192, 4.124, 18.251], [0.267, 5.049, 24.48], [2.019, 3.754, 24.106], [7.208, 4.817, 18.062], [2.029, 1.602, 18.852], [7.57, 6.115, 16.636], [7.268, 10.297, 24.482], [4.092, 9.038, 20.107], [4.132, 10.434, 17.282], [9.02, 5.008, 22.522], [5.531, 1.293, 19.028], [2.019, 10.257, 22.525], [5.519, 5.009, 22.524], [5.519, 2.284, 22.719], [7.026, 9.058, 20.371], [5.519, 3.755, 24.107], [7.268, 6.42, 23.006], [2.004, 4.258, 18.766], [0.118, 6.884, 16.725], [0.304, 7.413, 20.998], [2.019, 2.283, 22.717], [10.45, 0.018, 17.003], [3.768, 2.608, 24.533], [3.768, 1.168, 23.008], [5.498, 2.868, 20.388], [7.269, 7.856, 24.534], [2.018, 5.008, 22.523], [2.019, 9.004, 24.107], [0.178, 4.138, 20.422], [3.745, 6.627, 20.857], [0.268, 6.419, 23.006], [5.519, 9.005, 24.108], [0.267, 1.168, 23.007], [2.018, 7.535, 22.715], [3.768, 10.298, 24.483], [5.556, 6.474, 18.838], [0.224, 1.573, 20.78], [2.152, 7.977, 20.466], [9.259, 9.527, 19.367], [7.268, 1.169, 23.008], [3.768, 6.42, 23.006], [5.592, 7.624, 20.436], [6.749, 9.742, 17.638], [7.244, 9.61, 13.291], [5.091, 8.503, 15.796], [2.799, 5.997, 12.352], [2.378, 8.197, 16.533], [3.752, 1.452, 20.888], [2.013, 6.806, 18.897], [9.034, 6.114, 14.276], [6.031, 0.558, 15.527], [8.767, 8.235, 17.062], [4.942, 2.415, 16.581], [3.76, 3.936, 20.58], [9.171, 2.102, 15.981], [3.447, 5.632, 16.954], [3.496, 2.151, 11.157], [5.479, 6.128, 15.037], [4.876, 5.122, 12.437], [0.961, 1.215, 11.994]]}, "structure_after_r2SCAN": {"cell_angstrom": [10.5, 10.5, 30.0], "elements": "O Si Si O O O Si O O O O Si O Si Si O Si Si O O O Si Si O O O O O O O O O Si O O O Si Si O O O Si O O O O Si O Si O Si O O O O Si O O Si Si O O Si Si O O Si O Si O O O Hf O O Hf O O Hf O O O Hf Hf Hf O O Hf O O Hf O O Hf O O O Hf O O O O O O Hf Hf O O O O O O O O O O O Hf Hf O O O O O O Hf Hf O O Hf O O Hf Hf Hf O O O O Hf O Hf Hf Hf O Ba O La Ba O O La O La La O Ba O O Ba O O", "tags": "110111100111101011111011101101111001010000000011000001100111110010010000122122112221122122111222111111122111211212221221112122122211222221111221111111111111111111", "positions_angstrom": [[1.737, 3.617, 11.863], [1.762, 8.183, 9.687], [0.545, 3.571, 9.066], [9.181, 0.664, 13.395], [10.417, 4.428, 10.267], [7.359, 4.65, 13.117], [4.873, 1.525, 11.7], [4.433, 6.752, 5.479], [5.133, 9.379, 5.974], [9.559, 9.24, 10.758], [4.828, 5.511, 9.678], [0.185, 4.2, 11.86], [9.748, 3.04, 12.468], [8.955, 9.348, 7.115], [5.44, 9.455, 16.33], [5.259, 4.156, 5.534], [2.469, 4.412, 15.638], [9.592, 7.627, 11.0], [0.942, 4.046, 16.142], [5.846, 1.156, 10.478], [5.136, 3.449, 18.362], [8.358, 6.497, 8.369], [3.864, 9.268, 11.482], [5.714, 2.614, 12.519], [0.307, 5.518, 12.693], [4.256, 7.725, 7.916], [8.86, 6.713, 9.867], [2.549, 5.636, 14.527], [6.817, 6.023, 8.292], [4.37, 0.098, 12.358], [3.336, 3.132, 15.161], [8.918, 7.388, 12.393], [5.88, 10.308, 9.617], [9.848, 2.943, 8.091], [9.446, 10.3, 8.329], [3.726, 8.045, 12.46], [4.066, 5.213, 5.913], [1.931, 2.164, 11.136], [5.896, 3.523, 7.945], [5.955, 1.586, 6.019], [10.474, 4.151, 5.802], [6.244, 3.152, 6.399], [1.408, 8.662, 8.152], [2.59, 8.597, 5.911], [10.284, 9.016, 6.19], [8.441, 7.936, 7.689], [6.227, 4.18, 12.081], [9.107, 1.217, 10.689], [6.064, 0.06, 6.633], [7.864, 3.404, 6.212], [1.165, 8.214, 6.619], [2.559, 4.74, 5.465], [1.379, 4.453, 7.968], [7.392, 9.825, 9.678], [1.419, 2.342, 9.609], [1.242, 4.994, 6.416], [0.971, 6.608, 6.448], [2.646, 6.78, 9.623], [9.831, 1.412, 12.174], [8.905, 10.359, 9.841], [5.059, 9.132, 10.36], [6.706, 4.162, 10.451], [9.262, 3.897, 6.877], [3.867, 6.323, 8.706], [2.534, 9.375, 10.486], [5.434, 0.229, 8.133], [4.122, 8.143, 6.318], [0.7, 7.481, 10.701], [6.134, 4.733, 9.006], [9.126, 5.378, 7.519], [7.634, 10.082, 6.476], [3.843, 5.244, 7.512], [3.537, -0.172, 19.087], [5.478, 7.004, 22.531], [5.476, 9.727, 22.338], [0.211, -0.036, 18.73], [8.977, 7.003, 22.53], [7.229, 4.518, 24.292], [0.274, 5.067, 17.934], [8.872, 1.132, 18.622], [8.98, 9.727, 22.338], [0.227, 2.077, 24.342], [8.977, 3.225, 23.919], [9.012, 2.567, 20.16], [7.33, -0.198, 19.158], [3.726, 4.518, 24.293], [8.975, 1.753, 22.53], [3.659, 4.874, 18.851], [3.726, 7.326, 24.345], [7.227, 2.076, 24.348], [8.859, 7.421, 20.37], [1.714, 9.134, 19.133], [8.058, 7.812, 14.859], [8.979, 8.474, 23.921], [0.228, 7.326, 24.344], [0.228, 9.768, 24.295], [7.274, 6.186, 20.783], [1.83, 2.571, 20.26], [6.957, 3.032, 16.486], [9.194, 6.309, 18.798], [7.243, 1.055, 20.742], [7.2, 3.467, 19.917], [9.189, 3.725, 18.136], [0.226, 4.518, 24.293], [1.978, 3.224, 23.919], [7.191, 4.382, 17.927], [1.986, 1.17, 18.686], [7.626, 5.694, 16.525], [7.227, 9.767, 24.295], [4.05, 8.556, 19.879], [4.068, 10.056, 17.11], [8.979, 4.478, 22.335], [5.49, 0.85, 18.862], [1.978, 9.726, 22.338], [5.478, 4.478, 22.336], [5.478, 1.753, 22.532], [6.972, 8.591, 20.112], [5.478, 3.224, 23.92], [7.227, 5.889, 22.819], [1.898, 3.848, 18.654], [0.051, 6.487, 16.471], [0.269, 6.963, 20.838], [1.978, 1.752, 22.53], [10.426, -0.475, 16.86], [3.728, 2.077, 24.345], [3.727, 0.638, 22.821], [5.454, 2.4, 20.224], [7.228, 7.326, 24.346], [1.976, 4.478, 22.336], [1.978, 8.474, 23.92], [0.13, 3.635, 20.386], [3.696, 6.149, 20.666], [0.226, 5.888, 22.818], [5.478, 8.474, 23.921], [0.226, 0.638, 22.82], [1.977, 7.004, 22.528], [3.727, 9.768, 24.296], [5.523, 6.001, 18.661], [0.179, 1.072, 20.622], [2.114, 7.516, 20.292], [9.225, 9.118, 19.245], [7.226, 0.638, 22.821], [3.727, 5.889, 22.818], [5.552, 7.16, 20.254], [6.694, 9.364, 17.422], [7.266, 9.411, 13.226], [4.951, 8.076, 15.703], [2.829, 5.928, 12.298], [2.309, 7.852, 16.365], [3.722, 0.96, 20.723], [1.945, 6.393, 18.691], [9.032, 5.89, 14.256], [5.9, 0.118, 15.293], [8.76, 7.916, 16.972], [4.911, 2.002, 16.388], [3.709, 3.457, 20.413], [9.344, 1.885, 15.93], [3.399, 5.143, 16.813], [3.502, 2.039, 11.047], [5.48, 5.756, 15.036], [4.908, 5.062, 12.388], [0.961, 1.13, 11.915]]}, "run_times": ["melt and quench of 2 cells with the learned potential PET-MAD, 64 runs (162 atoms): 1,986 to 5,332 s each on 4 vCPUs (AMD EPYC, Intel Xeon).", "r²SCAN relaxation, 128 runs (162 atoms): 138 to 1,000 s each on 16 vCPUs (AMD EPYC, Intel Xeon).", "HSE06 single point, 4 runs (162 atoms): 457 to 751 s each on 16 vCPUs (AMD EPYC)."]}